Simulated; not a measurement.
{"defect": "a dangling bond on Si, backed by three Si (a centre of the Pb family)", "passivant": "OH", "place": "0.8 Å into the Si from interface 2, Si(110) under SiO₂", "stack": "SiO₂ on Si(110)", "series": ["one dangling bond's passivants (at H124, a dangling bond on Si, backed by three Si (a centre of the Pb family)) in a stack of SiO₂ on Si(110), by the passivant", "OH on the dangling bonds in a stack of SiO₂ on Si(110)", "OH, at the dangling bond that H124 leaves in a stack of SiO₂ on Si(110), and in stacks of the same bonding, by the channel's share of Ge"], "model": "The clean cell has 231 atoms and is 10.9 × 11.5 Å in the plane. It repeats 19 Å of Si and 12 Å of amorphous SiO₂, with no vacuum. In the plane the Si has r²SCAN's lattice constant (a = 5.444 Å). The film is one small, fully bonded network of about 2.3 g/cm³, which stands in for the glass. The channel's atoms with one, two and three bonds to O number 10, 1 and 0 at interface 1, and 10, 0 and 0 at interface 2. The cell is one of 48 networks that were annealed by switching bonds under a model of springs, with six H atoms on chosen sorts of site. The learned potential PET-MAD relaxed the lowest, and r²SCAN chose among eight for a low energy, a clean gap, a small field in the channel and a usual density. The cell was aged until 47 anneals and pushes with PET-MAD proposed nothing that r²SCAN put 0.01 eV lower. r²SCAN then relaxed its atoms and its period. A real interface has many local structures, and this is only one.", "method": "Plane-wave PAW DFT in our DFT code, with waves that fade out about a cutoff of 510 eV and end at 561, the one k-point (¼, ¼, ¼) and 0.01 eV of Gaussian smearing. The meta-GGA r²SCAN and the screened hybrid HSE06 each relaxed all the atoms, at a fixed lattice. The learned potential PET-MAD, which knows no charge, relaxed 10 starts of the bare defect and 48 with the passivant, and proposed their forms. Rough neutral single points, and then the relaxed states' orbitals, suggested which charges could be stable with the Fermi level between about -1.6 and 2.7 eV on HSE06's scale below. No charge past ±4 was tried, nor past ±2 in a cell that differs from the clean one only by an O atom or an added H. r²SCAN relaxed the likeliest forms, and any that were built by rule, with the charge +1, 0 or −1 when bare and +2, +1 or 0 with the passivant. In each charge that the passivated one held, it also relaxed any new form among the lowest two that another learned potential found from those forms and 32 or more distortions. For the passivated defect that search had two rounds, whose starts and forms are counted together, repeats included. The second had more and other distortions, and handed up to twice as many forms to r²SCAN. HSE06 relaxed the lowest of them, and further starts. Each charge's lowest state was then solved again with a free spin and a search for lower electronic states. A charge counts only if it stays at the defect, and its periodic images are removed by this study's own solution of Komsa and Pasquarello's model for layered dielectrics. The single points are only of the charges that HSE06 holds. So small a cell can't show a shallow level. A layer's band edges are calculated apart, in the same functional on a k-mesh, and lined up by the potential at its inner atoms. They are the bulk material's, and lack a thin layer's confinement, though a monolayer's are those of the lone sheet. A crystal's have r²SCAN's shift from spin–orbit coupling, which nothing else has, and a glass's lie in the tails of its bands. No energy has vibrations or temperature.", "known_errors": "Against 10 measured activation energies of H₂'s reaction with dangling bonds and of the H's loss, with zero-point terms, HSE06 was 0.35 eV off on average (16% of their size). That missed our marks, but beat predicting no change between like cases. The others' mean misses were: HISS 0.36 eV (17%), r²SCAN 0.39 eV (18%). At the Si and Ge of a channel, its barriers counted from H₂ in the gas were on average 0.33 eV too low (21%), and its energies to free an H atom 0.48 eV too high (18%). Some of the measured barriers count from H₂ dissolved in the oxide, which could move that first error by 0.1 eV (6%) either way. Those are all in Si, SiGe, SiC or SiO₂, and no other material's, passivant's or step's energy was checked. r²SCAN's anharmonic X–H stretches were on average 2.6% from 12 measured ones, some of them on free surfaces. That failed our check, as it did no better between like cases than predicting no change. Against 10 measured levels of dangling bonds at Si and SiC under SiO₂, HSE06 was 0.58 eV off on average (28% of the gap). That failed our check, as it did no better between like cases than predicting no change. On Si its +1/0 levels were on average 0.31 eV too low (28%), and its 0/−1 levels 0.13 eV too high (12%). On SiC those of a C adatom over a second-layer C, which may not be the measured centre, were 2.01 eV too high (62%). Against 46 measured levels of main-group defects in bulk crystals, placed in the middle of such stacks' channels, HSE06 gave a value for 43, and was 0.13 eV off on average (7% of the gap). That missed our marks, but beat predicting no change between like cases. Against 24 measured levels of transition metals placed likewise, HSE06 was 0.18 eV off on average (13% of the gap). That passed our check. Against 9 measured levels in insulators, which are less surely assigned, HSE06 gave a value for 7, and was 0.54 eV off on average (8% of the insulator's calculated gap), mostly too low. That missed our marks, but beat predicting no change between like cases. Against 36 measured valence offsets at insulators, HSE06 was 0.73 eV off on average (36% of their size), mostly too low. That missed our marks, but beat predicting no change between like cases. HSE06's isotropic hyperfine couplings were a median of 22% from 9 measured ones. That missed our marks, but beat predicting no change between like cases. This stack's HSE06 barrier for holes from Si into amorphous SiO₂, as a mean over its interfaces, is 0.91 eV (20%) under the median of 4 laboratories' measurements. This stack's HSE06 barrier for electrons from the valence edge of Si into amorphous SiO₂, as a mean over its interfaces, is 0.33 eV (8%) under the median of 2 laboratories' measurements. A 4×4 k-mesh moved r²SCAN's formation energies of seven defects by up to 0.03 eV (about 1%) in a stack on Si that is 12 Å wide, and a Si vacancy's by 0.18 eV (about 5%) in one of 11 Å. The search for forms had one round unless the method says two, and it can miss a lower one, above all in a glass. After one round, a harder search put some charge over 0.1 eV lower in r²SCAN in 18 of 70 random defects, by 0.55 eV on average (19% of those formation energies) and up to 1.3. After two, a third round did so in 8 of 50 others, by 0.47 eV on average (23% of those formation energies) and up to 1.0. A state with fewer than two unpaired electrons had our DFT code's light search for lower electronic states, and its standard one lowered none of 180 such states. In 139 defects, VASP's r²SCAN levels on the same structures differed by 0.02 eV on average (0.8% of the first layer's HSE06 gap). In 73 cases drawn at random, a wider search from another seed found a passivated form over 0.1 eV lower in r²SCAN for 21, by up to 3.44 eV (74% of its binding energy). In 69 cases, VASP's r²SCAN binding energy on the same structures differed by 0.03 eV on average (0.5%).", "notes": ["The stack was built round an H atom at this site, so a larger passivant may have less room than one that was there as the insulator grew.", "In each charge the search preferred forms in which the passivant stays as a cap on that atom. One with other bonds can be lower.", "Bare: At a level outside the gap of Si, one of the two charges would in time give its carrier to those bands. It stays at the defect here, since this thin cell's gap is wider or its own atoms hold it.", "With the passivant: Other charges were tried only in r²SCAN, which gave none that HSE06 took up. This cell can't show a shallow level.", "With the passivant: The defect may have further levels in its own layer's wider gap, since a charge whose orbital lies in the bands of Si can't be kept on it here."], "conventions": "Edges, levels and orbitals count from each functional's own valence edge of Si, where that layer comes nearest to the bare defect. A built-in field makes that edge vary with depth, which moves any energy that changes the charge. A binding energy is what it takes to remove the passivant, and a reaction energy is negative where passivation gives energy off. An energy at an edge or at mid-gap has the Fermi level there in Si, and each defect in its lowest held charge. Atoms keep their numbers in the clean stack, added ones follow those, and z runs across the layers. Each near atom is at its periodic image nearest the defect, so a bond may cross the cell's edge. An IAO charge is an atom's charge in our DFT code's intrinsic atomic orbitals.", "band_edges_eV": {"HSE06": {"Si": {"valence": 0.0, "conduction": 1.13}, "amorphous SiO₂": {"valence": -3.6, "conduction": 3.87}}, "HISS": {"Si": {"valence": 0.0, "conduction": 1.41}, "amorphous SiO₂": {"valence": -4.09, "conduction": 4.45}}, "TASK": {"Si": {"valence": 0.0, "conduction": 1.0}, "amorphous SiO₂": {"valence": -3.38, "conduction": 5.11}}, "r²SCAN": {"Si": {"valence": 0.0, "conduction": 0.76}, "amorphous SiO₂": {"valence": -3.02, "conduction": 3.34}}, "G₀W₀ from HSE06, in the bulk crystal, on HSE06's scale, with no like correction to the defect's levels": {"known_error": "G₀W₀'s edges aren't shown to be better than the hybrids'. It has no vertex terms or vibrations, its gap of Si is 1.41 eV, or 26% over the 1.12 measured at room temperature, and a start from r²SCAN made seven crystals' gaps 6 to 15% narrower.", "Si": {"valence": -0.55, "conduction": 0.86}}}, "binding_energy_eV": {"against a free OH radical": {"with both in charge 0": {"HSE06": 4.28, "HISS": 4.39, "r²SCAN": 4.4}, "at the valence edge": {"HSE06": 4.12, "HISS": 4.15, "r²SCAN": 4.4}, "at mid-gap": {"HSE06": 4.28, "HISS": 4.39, "r²SCAN": 4.4}, "at the conduction edge": {"HSE06": 4.28, "HISS": 4.39, "r²SCAN": 4.4}}}, "reaction_energy_at_mid-gap_eV": {"exchanging atoms with O₂ molecules and H₂ molecules": {"HSE06": -3.89, "HISS": -4.16, "r²SCAN": -3.95}, "from H₂O, giving off 1/2 H₂": {"HSE06": -1.28, "HISS": -1.4, "r²SCAN": -1.46}}, "effect on the gap of Si": {"bare, it has a deep level in the gap; with the passivant, it is neutral across the gap": ["HSE06", "HISS"], "bare, it is neutral across the gap; with the passivant, it is neutral across the gap": ["r²SCAN"]}, "lowest_held_charges_as_the_Fermi_level_rises_through_that_gap": {"bare": {"HSE06": ["+1", "0"], "HISS": ["+1", "0"], "TASK": ["0"], "r²SCAN": ["0"]}, "passivated": {"HSE06": ["0"], "HISS": ["0"], "r²SCAN": ["0"]}}, "charge_transition_levels_eV": {"bare": {"+1/0": {"HSE06": 0.16, "HISS": 0.25, "TASK": -0.07, "r²SCAN": -0.06}, "0/−1": {"HSE06": 1.14, "HISS": 1.47, "TASK": 1.03, "r²SCAN": 0.89}}, "passivated": "No deep level was found."}, "agreement_of_the_functionals": {"spread_of_the_binding_energy_at_mid-gap": "0.12 eV, or 3% of HSE06's binding energy", "all_give_the_reaction_with_the_elements_one_sign": true, "all_give_one_effect_on_the_gap": false}, "bare_at_mid-gap_in_HSE06": [{"charge": "0", "net_spin_moment_mu_B": 1, "atoms": [{"atom": "Si8", "bonds_angstrom": {"Si19": 2.329, "Si4": 2.33, "Si9": 2.338}, "bond_angles_degrees": [109.4, 110.2, 116.4], "iao_charge": -0.09, "iao_charge_in_the_clean_stack": 0.01}], "largest_move_of_a_host_atom_angstrom": {"within 5 Å": 0.06, "beyond": 0.05}, "hirshfeld_spins": {"Si8": 0.56}, "hyperfine_couplings_MHz": [{"atom": "Si8", "isotope": "Si-29", "isotropic": -291.7, "principal_values": [-431.9, -222.4, -220.9]}, {"atom": "Si17", "isotope": "Si-29", "isotropic": -35.1, "principal_values": [-44.0, -31.2, -30.1]}, {"atom": "Si13", "isotope": "Si-29", "isotropic": -32.0, "principal_values": [-40.3, -28.6, -27.0]}, {"atom": "Si19", "isotope": "Si-29", "isotropic": 12.8, "principal_values": [11.4, 12.4, 14.5]}], "localised_orbitals": [{"eV": -0.03, "spin": "up", "filling": 1.0, "share_on_the_near_atoms": 0.67, "largest_shares": {"Si8": 0.33}}, {"eV": 1.42, "spin": "down", "filling": 0.0, "share_on_the_near_atoms": 0.63, "largest_shares": {"Si8": 0.32}}], "included_correction_for_periodic_images_eV": 0.0}], "passivated_in_HSE06": [{"charge": "0", "net_spin_moment_mu_B": 0, "atoms": [{"atom": "O232", "bonds_angstrom": {"H233": 0.964, "Si8": 1.633}, "bond_angles_degrees": [119.5], "iao_charge": -0.82}, {"atom": "H233", "bonds_angstrom": {"O232": 0.964}, "iao_charge": 0.39}, {"atom": "Si8", "bonds_angstrom": {"O232": 1.633, "Si4": 2.331, "Si19": 2.359, "Si9": 2.36}, "bond_angles_degrees": [99.4, 108.2, 108.6, 110.1, 114.1, 116.1], "iao_charge": 0.5, "iao_charge_in_the_clean_stack": 0.01}], "new_bonds_angstrom": {"Si8–O232": 1.63, "O232–H233": 0.96}, "largest_move_of_a_host_atom_angstrom": {"within 5 Å": 0.21, "beyond": 0.16}, "included_correction_for_periodic_images_eV": 0.0, "near_atoms_angstrom": {"O232": [0.05, 0.25, -0.41], "H233": [0.87, -0.26, -0.48], "Si8": [-0.92, 0.01, 0.89], "O200": [2.01, -1.73, -0.3], "O219": [2.22, 1.8, -0.44], "Si19": [0.37, 0.01, 2.87], "O169": [0.38, -1.92, -2.32], "Si4": [-2.15, 1.99, 0.81], "Si9": [-2.16, -1.99, 0.81], "O192": [-2.38, -0.13, -1.98], "Si144": [1.29, -2.79, -1.3], "O196": [0.38, 2.38, -2.38], "Si135": [1.37, 2.92, -1.24], "O216": [-2.8, 2.15, -0.71], "Si12": [3.07, -1.83, 1.0], "Si6": [3.06, 1.92, 0.99], "O184": [-3.0, -2.23, -0.6], "O174": [0.3, -3.76, -0.46], "O173": [0.51, 3.79, -0.19], "Si147": [0.61, -1.48, -3.87], "O208": [1.84, -0.48, -3.9]}}], "hydrogen's_vibrations_in_r²SCAN": {"charge": "0", "stretches_with_only_that_bond's_atoms_moving_per_cm": [{"bond": "O232–H233", "length_angstrom": 0.967, "with_H": {"harmonic": 3671, "anharmonic_fundamental": 3446}, "with_D": {"harmonic": 2672, "anharmonic_fundamental": 2553}}]}, "higher_forms_with_the_passivant": {"charge 0": {"r²SCAN": [{"eV_higher": 0.03, "net_spin_moment_mu_B": 0, "new_bonds_angstrom": {"Si8–O232": 1.64, "O232–H233": 0.97}}]}}, "charges_tried_and_not_held_with_the_passivant": {"r²SCAN": {"+2": "a hole lay in the stack's own filled states, wholly or in part", "+1": "a hole lay in the stack's own filled states, wholly or in part"}}, "run_times": ["r²SCAN relaxation in our DFT code, 4 runs (230 to 231 atoms): 48 to 125 s each on 16 vCPUs (AMD EPYC).", "search of the defect's forms with the learned potential PET-MAD, 3 runs (230 to 232 atoms): 187 to 634 s each on 16 vCPUs (AMD EPYC).", "r²SCAN single point with a search for lower states in our DFT code, 4 runs (230 to 231 atoms): 91 to 137 s each on 16 vCPUs (AMD EPYC).", "r²SCAN rough single points on the proposed forms in our DFT code, 4 runs (230 to 232 atoms): 24 to 75 s each on 16 vCPUs (AMD EPYC, Intel Xeon).", "HSE06 relaxation in our DFT code, 4 runs (230 to 231 atoms): 167 to 400 s each on 16 vCPUs (AMD EPYC).", "HSE06 single point with a search for lower states in our DFT code, 2 runs (231 to 232 atoms): 29 to 36 s each on one H100.", "HSE06 single point with a search for lower states in our DFT code, 3 runs (230 atoms): 28 to 34 s each on one H200.", "HISS single point with a search for lower states in our DFT code, 3 runs (230 atoms): 44 to 73 s each on one H200.", "HISS single point with a search for lower states in our DFT code, 2 runs (231 to 232 atoms): 44 to 59 s each on one H100.", "TASK single point with a search for lower states in our DFT code, 4 runs (230 to 231 atoms): 85 to 181 s each on 16 vCPUs (AMD EPYC).", "r²SCAN relaxation in our DFT code, 8 runs (232 atoms): 10 to 16 s each on one H100.", "relaxations with a learned potential, and not DFT, 2 runs (232 atoms): 4 to 5 s each on one shared H100.", "r²SCAN single point with a search for lower states in our DFT code (232 atoms): 11 s on one H100.", "HSE06 relaxation in our DFT code (232 atoms): 15 s on one H100.", "r²SCAN displacements of hydrogen in our DFT code (232 atoms): 294 s on 16 vCPUs (Intel Xeon 6975P-C)."]}